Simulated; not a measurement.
{"formula": "ZrAgIn", "space_group": "P-6m2", "property": "relaxed structure and formation energy", "method": {"name": "r²SCAN", "program": "dft", "known_error": "On alloys and other crystals with few anions or none in our tests, it missed measured formation enthalpies by 0.05 eV per atom and volumes by 1.5% on average. Its competing phases and elements may have used any of our builds. Put on one zero, their energies agreed within 0.13 meV per atom in nine of ten, but about one magnetic run in fifty ended in another state."}, "notes": ["A learned potential took the relaxation's first steps, and DFT finished it. No distortion of lower symmetry was looked for, except any that an order of spins or orbitals brings, so the crystal may be unstable against one.", "The hull is built from a list of measured and predicted phases of these elements, in the same method. Most of those were relaxed by a learned potential and then loosely by DFT, which in a few left the potential's cell as it was.", "In our tests the cohesive energies of 22 transition metals missed by 0.4 eV per atom on average, and a compound carries its elements' errors in proportion.", "The states at the Fermi level are averaged over about 0.1 eV.", "A label such as Zr1 counts that element's sites, in the structure's order.", "The formation energy is relative to ω-Zr (lower in r²SCAN than its usual form), fcc Ag and tetragonal In."], "values": {"formation_energy_eV_per_atom": -0.247, "energy_above_hull_meV_per_atom": 42, "cohesive_energy_eV_per_atom": 3.9, "band_gap_eV": 0.0, "states_at_fermi_level_per_eV_per_atom": 0.29, "unenhanced_sommerfeld_coefficient_mJ_per_K2_per_mol_of_atoms": 0.67, "density_g_per_cm3": 8.42, "volume_Å3_per_atom": 20.63, "magnetic_order": "none", "dimensions_of_bonding": 3, "is_polar": false, "nearest_neighbours_Å": {"Ag–In": 2.73, "Zr–Ag": 3.04, "Zr–In": 3.13}, "neighbours": {"Zr1": "6 In at 3.13 Å, 2 Zr at 3.18 Å and 6 Ag at 3.30 Å", "Zr2": "6 Ag (3 at 3.04 and 3 at 3.17 Å), 6 In (3 at 3.17 and 3 at 3.20 Å) and 2 Zr at 3.18 and 3.21 Å", "Ag1": "5 In (3 at 2.73 and 2 at 3.27 Å) and 6 Zr at 3.17 Å", "Ag2": "4 In (3 at 2.75 and 1 at 2.94 Å) and 6 Zr (3 at 3.04 and 3 at 3.30 Å)", "In1": "5 Ag (3 at 2.73 and 2 at 2.94 Å) and 6 Zr at 3.17 Å", "In2": "4 Ag (3 at 2.75 and 1 at 3.27 Å), 1 In at 3.03 Å and 6 Zr (3 at 3.13 and 3 at 3.20 Å)"}, "shortest_distances_of_other_pairs_Å": {"Ag–Ag": 3.69}, "lowest_mixture_of_other_formulas": [{"formula": "ZrIn", "space_group": "P4/mmm", "share_of_atoms": 0.667, "formation_energy_eV_per_atom": -0.434, "structure_is_from": "the Materials Project"}, {"formula": "Ag", "share_of_atoms": 0.333}], "energy_above_that_mixture_meV_per_atom": 42}, "structure": {"cell": {"a": 4.734, "c": 9.566}, "sites": [["Zr", "1a", 0, 0, 0], ["Zr", "2g", 0, 0, 0.3322], ["Ag", "1d", "1/3", "2/3", 0.5], ["Ag", "2i", "2/3", "1/3", 0.1927], ["In", "1f", "2/3", "1/3", 0.5], ["In", "2h", "1/3", "2/3", 0.1584]], "relaxed_in": "r²SCAN", "before_relaxation": {"source": "a calculated one, made by putting other elements into a structure from the Materials Project or the Crystallography Open Database and relaxing it with the learned potential PET-OMat", "space_group": "P-6m2", "cell": {"a": 4.785, "c": 9.432}, "sites": [["Zr", "1a", 0, 0, 0], ["Zr", "2g", 0, 0, 0.3328], ["Ag", "1d", "1/3", "2/3", 0.5], ["Ag", "2i", "2/3", "1/3", 0.1724], ["In", "1f", "2/3", "1/3", 0.5], ["In", "2h", "1/3", "2/3", 0.1669]]}}, "notes_on_the_results": {"notes": ["Another structure of this formula, one from Alexandria in space group Cmcm, lies 3 meV per atom below the crystal, which counts as a tie, and its volume is about 2% smaller.", "No lower state came from starting with parallel or opposed spins. The first, coarse run had moments, which died in the relaxation.", "Its electrons could fill whole bands, but these overlap the next by at least 0.70 eV."]}, "run_times": {"relaxation_and_ground_state": ["The learned potential PET-MAD, first guess at the structure, which DFT may not use (9 atoms): 10 s on 4 vCPUs (AMD EPYC).", "r²SCAN single point, 8 runs (9 atoms): from 11 s (256 k-points, light settings) to 25 s (256 k-points, spin-polarised, light settings) on 4 vCPUs (AMD EPYC), summing to 2.6 min.", "r²SCAN single point, 3 runs (18 atoms, 128 k-points, spin-polarised, light settings): 23 to 32 s each on 16 vCPUs (AMD EPYC), summing to 81 s.", "r²SCAN relaxation, 2 runs (9 atoms, 256 k-points, spin-polarised, 8 steps): 17 to 18 s each on 16 vCPUs (AMD EPYC).", "r²SCAN single point with band energies (9 atoms, 324 k-points, bands at 114 k-points): 10 s on 16 vCPUs (AMD EPYC).", "Together these used 45 vCPU-minutes."]}}